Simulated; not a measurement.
{"title": "NH₃(g) + H* → NH₂* + H₂(g), at a surface In atom on H-covered InN(0001)", "sort": "exchange with a surface group", "process": "epitaxy on InN from the vapour, or its doping, pretreatment or contamination", "equation": "NH₃(g) + H* → NH₂* + H₂(g)", "surface": "H-covered InN(0001): the face that ends in In. Three top atoms in four bear H. The site is two neighbouring top atoms (In and In), which each bear H. The step takes place at the first of those two atoms. In the equation, * marks a group on the surface.", "molecules": ["ammonia"], "series": [{"series": "exchange with a surface group, as the crystal changes (reaction: NH₃(g) + H* → NH₂* + H₂(g); face: (0001); cover of the other sites: H; other atom's group: H)", "what_changes": "the crystal", "here": "InN, at a surface In atom, with one top atom in four uncovered"}, {"series": "exchange with a surface group, as the reaction changes (crystal: InN; face: (0001); cover of the other sites: H; other atom's group: H; at a surface In atom, with one top atom in four uncovered)", "what_changes": "the reaction", "here": "NH₃(g) + H* → NH₂* + H₂(g)"}], "method": {"slab": "The slab has 8 atomic layers, and was built at the bulk's r²SCAN+rVV10 lattice constants. Its lowest two layers are held, as is the underside's ending of H on three dangling bonds in four and BF₃ on the fourth. The top's reconstruction and cover were chosen, and weren't tested against others. For this record DFT relaxed all but the 45 held atoms of the slab's 126 (In₄₈B₃N₄₈H₁₈F₉), in a periodic cell of 12.25 by 12.25 Å at 120° (1.30 nm²) that is 27.5 Å high.", "dft": "Plane-wave PAW DFT in our DFT code, with a cutoff of 570 eV (around which the plane waves fade out), a 2×2 mesh of k-points shifted from Γ by 0.5 and 0.5 of a step, Gaussian smearing of 0.02 eV and a dipole correction. Each gas is one molecule in a box, at the same cutoff. Structures were converged on r²SCAN+rVV10's own forces, to 0.03 eV/Å unless a doubt says otherwise, by our optimiser, in which a learned potential only chooses the next point. Each energy is then a single point with a search for lower electronic states, magnetic ones included. The values in HSE06-D3(BJ), rev-vdW-DF2, RPBE and ωB97M-V are such single points on r²SCAN+rVV10's structures, and not those methods' own minima or saddles. RPBE has no dispersion term, so can put a state that dispersion binds, as it does a large adsorbed molecule, far too high.", "search": "Paths were searched with the potential PET-MAD (PET-MAD-S 1.6, learned from r²SCAN without spin), with D3(BJ) added. From 1 choice of reacting atoms it relaxed 112 poses with the bonds half made, tried to climb from 19 of them to saddles, and drove the bonds from 10 other starts, and found 25 paths, repeats included. 2 of the lowest paths were then tried in DFT. The record gives one that runs downhill from the gas if there is one, and otherwise the lowest, preferring those without side reactions. Each saddle has a negative curvature in DFT, and was followed down on both sides. A lower path, or another reaction altogether, may exist. Any barrier between the gas and the path's start wasn't searched for in DFT.", "zero_point_terms": "They are harmonic, from the vibrations of 9 atoms at and around the reacting bonds, with all the others held. Each is for r²SCAN+rVV10's own states, and needn't suit a method whose value is between others.", "warnings": "The optimiser's points go through the program's interface for dynamics, which can warn of a trajectory's energy whenever the search jumps to an unrelated structure. A real change of electronic state at a given structure shows against its single point, and is then listed as a doubt."}, "known_errors": ["This sort of step hasn't been checked against measurements. Where 17 of our saddles' energies from the gas were set against experiments, mostly for small molecules on silicon and metals, r²SCAN+rVV10 was off by 0.38 eV on average (70% of their mean size), and too low in 16. On the same structures the error was 0.30 eV (55%) in rev-vdW-DF2, 0.28 eV (51%) in RPBE.", "In 94 random steps of this kind, a second search with two to four times the tries found a path more than 0.1 eV lower, or one with no barrier, in 6, where barriers averaged 1.0 eV. Six slower ones hadn't ended, and neither search can find a mechanism that wasn't among its routes.", "On our structures, mostly of non-metals, VASP's single points repeated 133 of r²SCAN+rVV10's barriers to 0.008 eV on average (1% of their mean size), and 159 reaction energies to 0.012 eV (1%). A finer k-mesh moved such values by under 0.01 eV on average (under 1%), and by 0.17 eV at most.", "Energies are electronic ones, extrapolated to no smearing, with no zero-point, thermal or entropy terms and no spin–orbit coupling. They hold for this slab and coverage, and the slab's size wasn't varied for this case."], "doubts": ["Some of these results are doubtful; see the notes after them."], "reacting_bonds": {"site_and_mechanism": "the molecule's H atom bonds to the surface group's H atom, and the rest of the molecule stays on the surface", "bonds_to_form": ["H128–H125"], "bonds_to_break": ["N127–H128", "In6–H125"], "pairs_that_the_search_drew_together": ["N127–In6"]}, "outcome": "One saddle was found on the path.", "values": [{"quantity": "barrier, for a later part of the step", "definition": "The energy of the saddle less that of the adsorbed complex. The path itself starts 0.11 eV above the latter, and no barrier between those two was calculated.", "eV": {"r²SCAN+rVV10": 1.38, "HSE06-D3(BJ)": 1.46, "rev-vdW-DF2": 1.28, "RPBE": 1.24, "ωB97M-V": 1.49}, "agreement": "The slab's 4 methods with dispersion span 0.21 eV, or 15% of r²SCAN+rVV10's value.", "zero_point_term_to_add_eV": {"r²SCAN+rVV10": -0.14}}, {"quantity": "saddle's energy from the gas, for a later part of the step", "definition": "The energy of the saddle less that of the reactants apart. It's negative where the saddle lies below the gas's level.", "eV": {"r²SCAN+rVV10": -0.25, "HSE06-D3(BJ)": -0.18, "rev-vdW-DF2": -0.15, "RPBE": 0.27, "ωB97M-V": -0.21}, "agreement": "The slab's 4 methods with dispersion agree on the sign, and span 0.10 eV, or 40% of r²SCAN+rVV10's value. RPBE, without dispersion, has the opposite sign to r²SCAN+rVV10.", "zero_point_term_to_add_eV": {"r²SCAN+rVV10": -0.03}}, {"quantity": "reverse barrier, for a part of the step", "definition": "The energy of the saddle less that of the path's end.", "eV": {"r²SCAN+rVV10": 0.35, "HSE06-D3(BJ)": 0.31, "rev-vdW-DF2": 0.35, "RPBE": 0.33, "ωB97M-V": 0.34}, "agreement": "The slab's 4 methods with dispersion span 0.04 eV, or 11% of r²SCAN+rVV10's value.", "zero_point_term_to_add_eV": {"r²SCAN+rVV10": 0.01}}, {"quantity": "adsorption energy", "definition": "The energy of the adsorbed complex less that of the reactants apart. It's negative where the gas binds, before it reacts. Only places near the reacting sites were searched.", "eV": {"r²SCAN+rVV10": -1.64, "HSE06-D3(BJ)": -1.64, "rev-vdW-DF2": -1.43, "RPBE": -0.98, "ωB97M-V": -1.7}, "agreement": "The slab's 4 methods with dispersion agree on the sign, and span 0.27 eV, or 16% of r²SCAN+rVV10's value. RPBE, without dispersion, has the same sign as r²SCAN+rVV10.", "zero_point_term_to_add_eV": {"r²SCAN+rVV10": 0.11}}, {"quantity": "reaction energy", "definition": "The energy of the products apart less that of the reactants apart. It's negative where the step releases energy. The surface after was relaxed from this path's end, and may not be in its lowest form.", "eV": {"r²SCAN+rVV10": -0.53, "HSE06-D3(BJ)": -0.4, "rev-vdW-DF2": -0.46, "RPBE": -0.14, "ωB97M-V": -0.46}, "agreement": "The slab's 4 methods with dispersion agree on the sign, and span 0.13 eV, or 25% of r²SCAN+rVV10's value. RPBE, without dispersion, has the same sign as r²SCAN+rVV10.", "zero_point_term_to_add_eV": {"r²SCAN+rVV10": -0.1}}, {"quantity": "reaction energy before anything leaves", "definition": "The energy of the path's end less that of the reactants apart.", "eV": {"r²SCAN+rVV10": -0.6, "HSE06-D3(BJ)": -0.49, "rev-vdW-DF2": -0.5, "RPBE": -0.06, "ωB97M-V": -0.55}, "agreement": "The slab's 4 methods with dispersion agree on the sign, and span 0.11 eV, or 18% of r²SCAN+rVV10's value. RPBE, without dispersion, has the same sign as r²SCAN+rVV10.", "zero_point_term_to_add_eV": {"r²SCAN+rVV10": -0.04}}, {"quantity": "desorption energy of what leaves", "definition": "The energy of the products apart less that of the path's end. It includes the surface's relaxation afterwards, and no barrier to it was searched for.", "eV": {"r²SCAN+rVV10": 0.07, "HSE06-D3(BJ)": 0.09, "rev-vdW-DF2": 0.04, "RPBE": -0.08, "ωB97M-V": 0.09}, "agreement": "The slab's 4 methods with dispersion agree on the sign, and span 0.05 eV. RPBE, without dispersion, has the opposite sign to r²SCAN+rVV10.", "zero_point_term_to_add_eV": {"r²SCAN+rVV10": -0.06}}], "notes": ["The first search's path had its top at -0.25 eV from the reactants apart in r²SCAN+rVV10, and a saddle at which none of the step's bonds was clearly changing. So the search was repeated from another seed. That gave a path whose saddles and end reach -0.25 eV, and whose last energy, with any further reactions, is -0.53 eV. It was less sound or not clearly better, so this record gives the first. The first's last energy is -0.53 eV.", "No rate is given, since the barrier or the vibrations that were calculated don't support one."], "states": {"about": "All of these are r²SCAN+rVV10's, unless a key names another method. An atom's number is its place in the cell, and a bonded neighbour is any atom within about 1.3 times the sum of the covalent radii, which at a saddle can be a mere contact. Energies count from the surface before the step, with any arriving gas far away. An imaginary wavenumber is from DFT's curvature along a direction that the optimiser's model gave, so its size is a lower limit. Stiff vibrations are the harmonic ones above 1300 cm⁻¹, of the atoms around the reacting bonds alone. A slab's gap and edges are those of the whole thin slab at its k-points, surface states and underside included, so they aren't the material's own. Those points omit Γ, so they can overstate even the slab's gap, and serve only to compare states. Where a molecule has no bound empty level, its LUMO is a state of its box. The dipole is the whole cell's, and is positive where its positive end is on top.", "in_order": [{"state": "the surface before the step", "is": "a minimum", "lengths_Å": {"In6–H125": 1.73}, "stiff_vibrations_per_cm": [1778], "bonded_neighbours_Å": {"In6": "H125 1.73, N17 2.18, N16 2.20, N20 2.20", "H125": "In6 1.73"}, "bader_charges_e": {"In6": 1.39, "H125": -0.34}, "gap_eV": {"r²SCAN+rVV10": 1.37, "HSE06-D3(BJ)": 1.99}, "band_edges_from_the_vacuum_eV": {"r²SCAN+rVV10": {"highest_filled": -6.63, "lowest_empty": -5.27}, "HSE06-D3(BJ)": {"highest_filled": -7.07, "lowest_empty": -5.08}}, "dipole_e_Å": 0.76}, {"state": "the arriving gas", "is": "a molecule of NH₃", "lengths_Å": {"N127–H128": 1.01}, "stiff_vibrations_per_cm": [1670, 1670, 3475, 3593, 3595], "bonded_neighbours_Å": {"N127": "H130 1.01, H128 1.01, H129 1.01", "H128": "N127 1.01"}, "bader_charges_e": {"N127": -1.05, "H128": 0.35}, "homo_lumo_gap_eV": {"r²SCAN+rVV10": 6.24, "HSE06-D3(BJ)": 6.76}}, {"state": "the adsorbed complex", "is": "a minimum off the path, the lowest that was found with the gas whole, which may lie at another site", "energy_eV": -1.64, "lengths_Å": {"N127–H128": 1.02, "N127–In1": 2.29, "H130–In1": 2.81}, "stiff_vibrations_per_cm": [1634, 1635, 1721, 3419, 3531, 3531], "bonded_neighbours_Å": {"In1": "N16 2.13, N13 2.13, N23 2.13, N127 2.29", "N127": "H129 1.02, H128 1.02, H130 1.02, In1 2.29", "H128": "N127 1.02", "H130": "N127 1.02"}, "bader_charges_e": {"In1": 1.56, "N127": -1.15, "H128": 0.43, "H130": 0.43, "sum over the atoms from the gas": 0.13}, "gap_eV": {"r²SCAN+rVV10": 1.38, "HSE06-D3(BJ)": 2.0}, "dipole_e_Å": 1.21, "other_bonds_since_the_reactants": "In1–N127 formed"}, {"state": "the path's start", "is": "a minimum", "energy_eV": -1.53, "lengths_Å": {"H128–H125": 2.21, "N127–H128": 1.02, "In6–H125": 3.86, "N127–In6": 2.29}, "other_bonds_since_the_reactants": "In10–H125 formed"}, {"state": "the saddle", "is": "a saddle", "energy_eV": -0.25, "lengths_Å": {"H128–H125": 0.77, "N127–H128": 2.27, "In6–H125": 4.28, "N127–In6": 2.09}, "angles_deg": {"N127–H128–H125": 174, "In6–H125–H128": 30}, "imaginary_wavenumber_per_cm": 78, "stiff_vibrations_per_cm": [1542, 3464, 3557, 3921], "bonded_neighbours_Å": {"In6": "N127 2.09, N17 2.17, N16 2.19, N20 2.19", "H125": "H128 0.77", "N127": "H130 1.02, H129 1.02, In6 2.09", "H128": "H125 0.77"}, "bader_charges_e": {"In6": 1.57, "H125": -0.08, "N127": -1.25, "H128": 0.09}, "gap_eV": {"r²SCAN+rVV10": 1.37, "HSE06-D3(BJ)": 1.99}, "dipole_e_Å": 0.95}, {"state": "the path's end", "is": "a minimum", "energy_eV": -0.6, "lengths_Å": {"H128–H125": 0.75, "N127–H128": 2.83, "In6–H125": 5.54, "N127–In6": 2.26}, "stiff_vibrations_per_cm": [1535, 3424, 3517, 4352], "bonded_neighbours_Å": {"In6": "N20 2.15, N17 2.15, N16 2.19, N127 2.26", "H125": "H128 0.75", "N127": "H130 1.02, H129 1.02, In6 2.26, In10 2.30", "H128": "H125 0.75"}, "bader_charges_e": {"In6": 1.57, "H125": 0.02, "N127": -1.27, "H128": -0.03}, "gap_eV": {"r²SCAN+rVV10": 1.36, "HSE06-D3(BJ)": 1.98}, "dipole_e_Å": 1.08, "other_bonds_since_the_reactants": "In10–N127 formed"}, {"state": "the surface after the step", "is": "a minimum", "lengths_Å": {"N127–In6": 2.28}, "stiff_vibrations_per_cm": [1537, 3426, 3519], "bonded_neighbours_Å": {"In6": "N20 2.14, N17 2.15, N16 2.19, N127 2.28", "N127": "H130 1.02, H129 1.02, In6 2.28, In10 2.28"}, "bader_charges_e": {"In6": 1.56, "N127": -1.27}, "gap_eV": {"r²SCAN+rVV10": 1.36, "HSE06-D3(BJ)": 1.98}, "band_edges_from_the_vacuum_eV": {"r²SCAN+rVV10": {"highest_filled": -6.23, "lowest_empty": -4.87}, "HSE06-D3(BJ)": {"highest_filled": -6.67, "lowest_empty": -4.68}}, "dipole_e_Å": 1.06, "other_bonds_since_the_reactants": "In10–N127 formed"}, {"state": "the leaving gas", "is": "a molecule of H₂", "lengths_Å": {"H128–H125": 0.74}, "stiff_vibrations_per_cm": [4436], "bonded_neighbours_Å": {"H125": "H128 0.74", "H128": "H125 0.74"}, "bader_charges_e": {"H125": 0.0, "H128": 0.0}, "homo_lumo_gap_eV": {"r²SCAN+rVV10": 10.91, "HSE06-D3(BJ)": 11.49}}]}, "structures": {"about": "Positions in Å of the reacting groups and the atoms that hold them, with the vacuum along +z. The slab is periodic in its plane, so two bonded atoms may be printed a cell apart. The minima and saddles are r²SCAN+rVV10's.", "the path's start": "In6 4.08 3.58 17.08; In10 4.08 7.08 17.36; N16 5.12 1.78 16.55; N17 2.02 3.55 16.54; N20 5.13 5.33 16.53; H125 4.08 6.87 19.10; N127 4.09 3.73 19.36; H128 4.13 4.72 19.61; H129 4.91 3.28 19.77; H130 3.25 3.33 19.78", "the saddle": "In6 4.06 3.58 17.30; In10 4.09 7.04 17.01; N16 5.12 1.81 16.59; N17 2.02 3.54 16.57; N20 5.16 5.29 16.50; H125 4.12 7.34 19.35; N127 3.94 4.31 19.26; H128 4.03 6.57 19.36; H129 4.79 4.15 19.79; H130 3.19 3.91 19.80", "the path's end": "In6 4.06 3.71 17.19; In10 4.07 6.92 17.22; N16 5.08 1.85 16.65; N17 2.02 3.55 16.56; N20 5.23 5.31 16.36; H125 4.28 8.46 20.04; N127 3.90 5.27 18.81; H128 4.12 7.74 20.17; H129 4.75 5.27 19.38; H130 3.11 5.26 19.45"}, "notes_on_the_results": {"doubts": ["At the path's start In6–H125 parted already. No saddle was located for that, and one may lie higher.", "At the saddle none of the step's own bonds is clearly forming or breaking: each is either well beyond a bond's length or little changed by the unstable mode, in which H128 moves most. So it's either a very loose saddle or that of another motion on the way, such as a group's turning. Values that rest on it are this path's, and a better path may lie lower.", "In the adsorbed complex, from which the barrier counts, the gas is bonded to In1 and not to the reacting site. It binds there by 1.64 eV in r²SCAN+rVV10, so much of that value may be its release, and not the reaction's own barrier."]}, "run_times": ["relaxations with the learned potential PET-MAD and D3(BJ) (126 atoms): 32 s on 8 vCPUs (Intel Xeon).", "search for the step's paths with the learned potential PET-MAD and D3(BJ), 2 runs (130 atoms): 1,640 to 4,306 s each on 16 vCPUs (AMD EPYC).", "r²SCAN+rVV10 relaxation in our DFT code, with the learned potential PET-MAD choosing the steps, 7 runs (126 to 130 atoms): 88 to 214 s each on 16 vCPUs (AMD EPYC, AMD EPYC 9755, Intel Xeon).", "r²SCAN+rVV10 single point in our DFT code, with a search for lower electronic states, 13 runs (126 to 130 atoms): 190 to 645 s each on 16 vCPUs (AMD EPYC, AMD EPYC 9755, Intel Xeon).", "r²SCAN+rVV10 relaxation of a molecule in our DFT code, with the learned potential PET-MAD choosing the steps, 3 runs (2 to 4 atoms): 20 to 48 s each on 8 vCPUs (AMD EPYC, Intel Xeon).", "r²SCAN+rVV10 single point of a molecule in our DFT code, with a search for lower electronic states, 3 runs (2 to 4 atoms): 16 to 64 s each on 8 vCPUs (AMD EPYC, AMD EPYC 9755, Intel Xeon).", "r²SCAN+rVV10 search for saddles and their ends in our DFT code, with the learned potential PET-MAD choosing the steps, 2 runs (130 atoms): 2,212 to 3,233 s each on 16 vCPUs (AMD EPYC, Intel Xeon).", "rev-vdW-DF2 single point of a molecule in our DFT code, with a search for lower electronic states, 3 runs (2 to 4 atoms): 11 to 31 s each on 8 vCPUs (AMD EPYC, AMD EPYC 9755, Intel Xeon).", "RPBE single point of a molecule in our DFT code, with a search for lower electronic states, 3 runs (2 to 4 atoms): 7 to 15 s each on 8 vCPUs (AMD EPYC, AMD EPYC 9755, Intel Xeon).", "HSE06-D3(BJ) single point of a molecule in our DFT code, with a search for lower electronic states, 3 runs (2 to 4 atoms): 12 to 32 s each on 8 vCPUs (AMD EPYC, AMD EPYC 9755, Intel Xeon).", "ωB97M-V single point of a molecule in our DFT code, with a search for lower electronic states, 3 runs (2 to 4 atoms): 30 to 90 s each on 8 vCPUs (AMD EPYC, AMD EPYC 9755, Intel Xeon).", "rev-vdW-DF2 single point in our DFT code, with a search for lower electronic states (126 atoms): 184 s on 16 vCPUs (Intel Xeon).", "RPBE single point in our DFT code, with a search for lower electronic states (126 atoms): 194 s on 16 vCPUs (Intel Xeon).", "HSE06-D3(BJ) single point in our DFT code, with a search for lower electronic states (126 atoms): 1,958 s on 16 vCPUs (Intel Xeon).", "ωB97M-V single point in our DFT code, with a search for lower electronic states (126 atoms): 76 s on one H100.", "rev-vdW-DF2 single points on 4 structures in our DFT code, with a search for lower electronic states, 2 runs (130 atoms): 575 to 822 s each on 16 vCPUs (AMD EPYC).", "RPBE single points on 4 structures in our DFT code, with a search for lower electronic states, 2 runs (130 atoms): 474 to 656 s each on 16 vCPUs (AMD EPYC).", "HSE06-D3(BJ) single points on 4 structures in our DFT code, with a search for lower electronic states, 2 runs (130 atoms): 113 to 120 s each on one H100.", "ωB97M-V single points on 4 structures in our DFT code, with a search for lower electronic states, 2 runs (130 atoms): 329 to 330 s each on one H100.", "r²SCAN+rVV10 force constants by finite differences in our DFT code, 8 runs (126 to 130 atoms): 609 to 3,153 s each on 16 vCPUs (AMD EPYC, Intel Xeon, Intel Xeon 6975P-C).", "r²SCAN+rVV10 force constants by finite differences in our DFT code, 3 runs (2 to 4 atoms): 46 to 72 s each on 8 vCPUs (AMD EPYC, AMD EPYC 9755, Intel Xeon)."]}